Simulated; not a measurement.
{"step": "CCN* → CN* + C*", "face": "PtSi(011)", "about": "Part of a survey of atoms and small clusters of C, B, Si and P, some with N or O, which a precursor or co-reactant might leave in the thermal atomic layer deposition of PtSi on itself. The slab was cut from the crystal at rev-vdW-DF2's lattice (a = 5.657, b = 3.626, c = 5.967 Å), and is 8.2 Å thick, with its lowest 50% of atoms held and Si outermost. In rev-vdW-DF2 it had the lowest surface energy of 37 endings of 9 low-index faces that aren't polar, each in its smallest cell, at chemical potentials midway between those of the film's equilibria with its two neighbouring solids. In rev-vdW-DF2's tests of this slab with Cl, CO and an adatom, a finer k-mesh than the energies' moved an energy of adsorption by up to 0.02 eV (1.4%), and more held layers by 0.11 eV (9.7%), where the percentages are of those energies' mean size.", "method": "Plane-wave PAW DFT in our DFT code. rev-vdW-DF2 made the structures and vibrations, from starts that learned potentials proposed, and r²SCAN+rVV10, optB88-vdW and RPBE are single points on those structures. optB88-vdW is close kin to rev-vdW-DF2, so their agreement shows little, and RPBE has no dispersion, so it binds large fragments too weakly. A star marks what is adsorbed. Each fragment is alone in its cell on a clean face, where a film that grows is crowded and rough. Energies are electronic, with no zero-point energy unless they say so. The slab is Pt48Si48, with its lowest 48 atoms held, in a cell of 1.58 nm² by 25 Å, with a dipole correction. Its k-mesh is 2×2 shifted for structures and 2×2 shifted for energies, which are extrapolated from a Gaussian smearing of 0.2 eV. Each energy had a search for lower electronic states. rev-vdW-DF2's also tested for a magnet, and the other methods have spin only where it found one. Wavenumbers are with the slab held still, so by the reduced mass the stretch of a bond to one of its atoms is too low, by up to about half where that atom is much the lighter. Reactants and products are each at their lowest found, and apart, from runs that aren't among those timed here. Atoms count as bonded within 1.22 times the sum of their covalent radii plus 0.1 Å, and hollows of different stacking aren't told apart.", "search": "The learned potential PET-MAD began 18 scans and 40 guesses with the bonds half made, and refined the lowest, which it also tried at 24 other places. Another learned potential climbed from 32 copies of the lowest tops. DFT tried 3 of the lowest paths, and a lower one may exist. Moves between sites and conformers are taken to be faster than the step. One calculator jumped between all these structures, which is the likely cause of any warning on its trajectory's energy.", "known_errors": ["Against 15 barriers of small molecules on Ru, Rh, Ir and NiAl, derived from measurements (three are those of functionals that match molecular beams, one of them RPBE), the mean absolute error was 0.41 eV (46% of the mean size) in rev-vdW-DF2, 0.50 (55%) in r²SCAN+rVV10, 0.35 (39%) in optB88-vdW and 0.16 (18%) in RPBE. On average rev-vdW-DF2 put the 7 from the gas 0.56 eV (77%) too low, the 5 splittings on the surface 0.29 eV (31%) too low and the 3 recombinations 0.28 eV (22%) too high. In rev-vdW-DF2, 29 differences between them of over 0.2 eV (0.87 on average) were 58% off, and 86% had the right sign. So rev-vdW-DF2 missed our pass mark (0.2 eV and 25%, with differences under 50% off and 85% right in sign). RPBE met it. Trends between faces are barely tested. No measured case had a halogen, a precursor or a large ligand, or was on Mo or a silicide.", "No measured case had B, Si, P, a bare cluster or a C–C scission, and the error in an energy of formation grows with each atom.", "A random 162 steps were searched again on PET-MAD alone, about three times as hard and from another seed. In rev-vdW-DF2 its top was over 0.1 eV lower (about 14% of a typical barrier) in 24, and that much higher in 11. Only 10 of the lower ones were converged saddles that lead to the products, and those were at most 0.5 eV lower.", "As a test of the program alone, VASP made r²SCAN+rVV10 single points on the same structures for 1099 steps of smaller fragments without spin. Its barriers differed from our DFT code's by a mean 0.004 eV (0.6% of their mean size), and by at most 0.03."], "outcome": "The top is a saddle that was converged on DFT's forces, with a negative curvature along its mode. DFT relaxations from its two sides gave the structures before and after it. Those could stop at 0.05 eV/Å, so either may be a shelf and no true minimum.", "top_above_the_reactants_eV": {"rev-vdW-DF2": 2.14, "r²SCAN+rVV10": 2.34, "optB88-vdW": 2.16, "RPBE": 2.39, "range": "0.25 eV, 11% of their mean size (0.20 eV without RPBE)"}, "reaction_energy_eV": {"rev-vdW-DF2": 0.99, "r²SCAN+rVV10": 1.04, "optB88-vdW": 1.0, "RPBE": 0.85, "range": "0.19 eV, 20% of their mean size (0.05 eV without RPBE)", "signs": "agree"}, "rates": {"about": "By transition-state theory, at kT/h over the highest in free energy of the top and the two sides, with no tunnelling, diffusion or count of equivalent paths. Where two fragments meet, a constant is per site, and is to be multiplied by both coverages. The adsorbate's atoms vibrate harmonically on a rigid slab, with imaginary modes and those under 50 cm⁻¹ raised to that, which understates the entropy of what is loosely bound.", "°C": [200, 300, 400], "forward": {"rev-vdW-DF2_zero_point_change_to_the_top_eV": -0.08, "rev-vdW-DF2_prefactor_over_the_top_at_300_°C_per_s": "3.4e+12", "log10_rate_constant_per_s": {"rev-vdW-DF2": [-9.6, -5.7, -2.9], "r²SCAN+rVV10": [-11.6, -7.4, -4.4], "optB88-vdW": [-9.7, -5.8, -3.0], "RPBE": [-12.2, -7.8, -4.8], "range": [2.6, 2.1, 1.9], "range_without_RPBE": [2.0, 1.7, 1.5]}}, "backward": {"rev-vdW-DF2_zero_point_change_to_the_top_eV": -0.02, "rev-vdW-DF2_prefactor_over_the_top_at_300_°C_per_s": "4.1e+11", "log10_rate_constant_per_s": {"rev-vdW-DF2": [-0.5, 1.6, 3.1], "r²SCAN+rVV10": [-2.0, 0.4, 2.0], "optB88-vdW": [-0.5, 1.6, 3.1], "RPBE": [-4.6, -1.8, 0.2], "range": [4.1, 3.4, 2.9], "range_without_RPBE": [1.5, 1.2, 1.1]}}}, "in_rev-vdW-DF2": {"apart": {"CCN*": "C to 1 Si; N to 1 Si", "C*": "C to 2 Pt and 2 Si", "CN*": "C to 1 Si"}, "along_the_path": {"before": {"eV_against_the_top_on_the_structures_mesh": -1.77, "parting_C1–C2_Å": 1.36, "bonded": "C to 1 Pt and 2 Si; N to 1 Si"}, "top": {"eV_against_the_top_on_the_structures_mesh": 0.0, "parting_C1–C2_Å": 2.46, "bonded": "C to 1 Pt and 2 Si; C to 1 Pt and 1 Si; N to 1 Si"}, "after": {"eV_against_the_top_on_the_structures_mesh": -0.44, "parting_C1–C2_Å": 3.7, "bonded": "C to 2 Pt and 2 Si; C to 1 Pt and 1 Si; N to 1 Si"}}, "at_the_top": {"bonds_to_the_slab_Å": {"C1–Si(s)": [1.84, 1.85], "C1–Pt(s)": [2.26], "C2–Pt(s)": [2.16], "C2–Si(s)": [2.4], "N3–Si(s)": [1.85]}, "own_bonds_Å": {"C2–N3": 1.22}, "bader_charge_e": -2.34, "bader_charges_e": {"C1": -1.5, "C2": 0.71, "N3": -1.55}, "work_function_eV": {"clean": 5.07, "with_it": 5.15}, "d_band_centre_of_the_bonded_atoms_when_clean_eV": -3.4, "largest_move_of_a_slab_atom_Å": 0.87, "wavenumbers_cm-1": "138i 216 271 348 356 424 467 716 1682", "structure_Å": "C1 0.00 0.00 0.73; C2 2.30 -0.85 0.92; N3 3.29 -0.31 1.40; Pt(s) 0.43 0.25 -1.47; Si(s) -0.02 1.83 0.46; Si(s) -1.42 -0.91 -0.02; Pt(s) 2.50 -1.79 -1.01; Si(s) 4.47 -0.43 -0.02"}}, "notes_on_the_results": {"doubts": ["The top moves an atom of the slab by 0.87 Å, so it doesn't simply lie on the face as that was cut."]}, "run_times": ["a search for a fragment's poses with the learned potential PET-MAD (99 atoms): 716 s on 16 vCPUs (Intel Xeon).", "a search for a step's saddles with the learned potential PET-MAD (99 atoms): 470 s on 16 vCPUs (AMD EPYC).", "rev-vdW-DF2 search for a saddle and its ends in our DFT code, with the learned potential PET-MAD choosing the steps (99 atoms): 1,538 s on 16 vCPUs (Intel Xeon).", "rev-vdW-DF2 relaxation of a slab in our DFT code (96 atoms): 43 s on 16 vCPUs (AMD EPYC).", "rev-vdW-DF2 single point on a slab in our DFT code, with a search for lower electronic states, 3 runs (96 to 99 atoms): 25 to 1,217 s each on 16 vCPUs (AMD EPYC, Intel Xeon).", "r²SCAN+rVV10 single point on a slab in our DFT code, with a search for lower electronic states, 2 runs (96 to 99 atoms): 137 to 138 s each on 16 vCPUs (AMD EPYC).", "optB88-vdW single point on a slab in our DFT code, with a search for lower electronic states, 2 runs (96 to 99 atoms): 42 to 44 s each on 16 vCPUs (AMD EPYC).", "RPBE single point on a slab in our DFT code, with a search for lower electronic states, 2 runs (96 to 99 atoms): 25 to 28 s each on 16 vCPUs (AMD EPYC).", "searches for saddles and their ends with a learned potential, and not DFT (99 atoms): 25 s on one shared H100.", "rev-vdW-DF2 force constants of an adsorbate by finite differences in our DFT code (99 atoms): 382 s on 16 vCPUs (AMD EPYC)."]}